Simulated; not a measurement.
{"formula": "Rb3Cu2Cl7", "space_group": "Ccce", "property": "surface energy and band edges", "of": {"face": "(0 0 1)", "termination": "2 Cl, with Rb3Cu2Cl3 at 1.59 Å beneath it as cut"}, "method": {"name": "r²SCAN+rVV10 on a slab, with HSE06 for the band edges that are marked so", "program": "dft", "known_error": "Magnets with a gap are untested, and on ten faces of other crystals ionisation energies were on average 0.8 eV too low in r²SCAN and 0.4 eV off in HSE06, and up to 1.7 and 1.1 too low."}, "notes": ["The slab was started in the crystal's magnetic order, and no other was tried at the face.", "The moments are sizes, for each element's outermost atoms, however deep those lie. Each is within a sphere whose radius is about 0.4 of its atom's shortest bond, so a change in that bond at the face changes the value by that alone.", "The cut breaks 15.9 Rb–Cl (3.31 to 3.53 Å) and 4.6 Cu–Cl (2.74 Å) bonds per nm², for the two new faces together.", "The slab's atoms weren't shaken in DFT, so any distortion that orders the orbitals at the face may have been missed. In our tests with a U on six faces whose ions have a choice of orbitals, shaking lowered two surface energies, by 12 and 23%.", "The slab is bare and stoichiometric. A learned potential (PET-OMat) chose its cut and starting positions, from which r²SCAN+rVV10 relaxed it, with its middle held. A reconstruction may have been missed.", "The remaining notes are on the crystal's structure and ground state.", "Without a U, the gap in r²SCAN+rVV10 of a compound with moments on an open d shell can be several times too narrow.", "r²SCAN+rVV10 can choose the wrong magnetic order, or give one to a crystal that really has none."], "values": {"surface_energy_J_per_m2": 0.26, "ionisation_energy_eV": 6.52, "electron_affinity_eV": 5.89, "ionisation_energy_hse06_eV": 7.67, "electron_affinity_hse06_eV": 5.25, "gap_at_face_eV": 0.63, "tensile_surface_stress_averaged_over_directions_N_per_m": 0.2, "outer_atoms_move_out_from_slab_middle_A": {"Cl": -0.03}, "moment_within_spheres_of_topmost_atoms_μB": {"Cu": 0.51}, "their_moment_within_spheres_in_the_crystal_μB": {"Cu": 0.5}}, "structure": {"origin_choice": 2, "cell": {"a": 7.052, "b": 24.9, "c": 7.052}, "sites": [["Rb", "4a", 0, 0.25, 0.25], ["Rb", "8f", 0, 0.0703, 0.25], ["Cu", "8f", 0, 0.6543, 0.25], ["Cl", "4b", 0, 0.25, 0.75], ["Cl", "8f", 0, 0.5603, 0.25], ["Cl", "16i", 0.2255, 0.1572, 0.5245]], "relaxed_in": "r²SCAN+rVV10", "starting_structure": "a measured one from the Crystallography Open Database", "slab": {"atoms": 72, "thickness_A": 21.2, "surface_cell": {"a": 7.05, "b": 12.94, "gamma": 105.8}}}, "ground_state": {"method": "r²SCAN+rVV10", "program": "dft", "energy_above_hull_meV_per_atom": 0, "magnetic_order": "antiferromagnetic"}, "run_times": {"this_property": ["The learned potential PET-OMat, first guess at the structure, which DFT may not use (24 atoms): 14 s on 4 vCPUs (AMD EPYC).", "The learned potential PET-OMat, screening and relaxations of candidate slabs, 4 runs: from 75 s (at most 96 atoms, 1 face) to 6.4 min (at most 96 atoms, 12 faces) on 16 vCPUs (AMD EPYC), summing to 16 min.", "r²SCAN+rVV10 relaxation in a fixed cell, 6 runs (spin-polarised, cell with vacuum): from 39 s (24 atoms, 16 k-points, 3 steps) to 2.7 min (72 atoms, 8 k-points, 4 steps) on 16 vCPUs, summing to 9.8 min.", "r²SCAN+rVV10 single point, 12 runs (spin-polarised): from 14 s (24 atoms, 9 k-points, cell with vacuum) to 2.4 min (72 atoms, 12 k-points, cell with vacuum) on 16 vCPUs (AMD EPYC), summing to 13 min.", "r²SCAN+rVV10 single point with band energies, 5 runs (spin-polarised): from 12 s (24 atoms, 15 k-points, bands at 1 k-point) to 6.0 min (72 atoms, 12 k-points, bands at 17 k-points, cell with vacuum) on 16 vCPUs, summing to 13 min.", "HSE06 single point with band energies (24 atoms, 15 k-points, bands at 3 k-points, spin-polarised): 69 s on 16 vCPUs (AMD EPYC).", "HSE06 single point, 3 runs (spin-polarised, cell with vacuum): from 2.4 min (24 atoms, 9 k-points) to 7.1 min (48 atoms, 6 k-points) on 16 vCPUs, summing to 16 min.", "Together these used 18 vCPU-hours.", "These runs were for 3 cuts of its faces together."]}}